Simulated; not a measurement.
{"formula": "Mg4TeSe2S", "space_group": "P-4m2", "property": "point defect", "of": {"defect": "interstitial H"}, "method": {"name": "HSE06 supercell at one k-point, with the atoms held where r²SCAN+rVV10 left them after a search in PBEsol, and corrected for its size", "program": "VASP 6.6.1, with our DFT code for the band gap and the permittivities, and pydefect 0.10.1 for the correction", "known_error": "Hydrogen's levels were 0.09 eV from measured ones on average in eight semiconductors."}, "notes": ["Charges from +1 to −1 were calculated, in a supercell of 48 atoms whose images lie 9.5 Å apart. There, at one mean-value k-point, away from Γ, VASP relaxed twelve defect structures with PBEsol, and then, with r²SCAN+rVV10, the best at each charge that the defect held. A relaxation stops, often at its first step in the second functional, once it is predicted to gain under 4 meV more in the first or 8 meV in the second, and that gain is counted. One that runs out of steps may have up to 50 meV left. The size correction (after Kumagai and Oba) uses a static permittivity of 6.8 to 6.9 by axis.", "Only its likeliest places were calculated, so a lower one may have been missed. Only the nearest neighbours are listed, so longer bonds may be left out.", "The remaining notes are on the crystal's structure and ground state.", "The gap in r²SCAN+rVV10 is typically 20 to 30% too narrow, by our tests."], "caution": "Some of these results are doubtful; see the notes after them.", "values": {"host_band_gap_eV": 2.86, "stable_charges": [1, -1], "transition_levels": [{"charges": "+1/-1", "above_valence_band_eV": 1.23, "below_conduction_band_eV": 1.63}]}, "structure": {"cell": {"a": 4.259, "c": 11.794}, "sites": [["Mg", "2g", 0, 0.5, 0.1467], ["Mg", "2g", 0, 0.5, 0.6077], ["Te", "1a", 0, 0, 0], ["Se", "2f", 0.5, 0.5, 0.2702], ["S", "1d", 0, 0, 0.5]], "relaxed_in": "r²SCAN+rVV10", "starting_structure": "a calculated one, made by putting other elements into a structure from the Materials Project or the Crystallography Open Database and relaxing it with the learned potential PET-OMat"}, "ground_state": {"method": "r²SCAN+rVV10", "program": "our DFT code", "energy_above_hull_meV_per_atom": 48, "magnetic_order": "none"}, "notes_on_the_results": {"notes": ["VASP then ran HSE06 on four of the defect's structures and on the perfect cell, with the atoms held. Those are the states that were stable in r²SCAN or might become so, and the hybrid hasn't tested any other charge. The valence-band top is the perfect cell's highest level, moved by r²SCAN's step from its k-point to the true top, and the gap of 2.9 eV is HSE06's by our DFT code. These values leave out spin–orbit coupling, which narrows the ground state's gap by 0.05 eV.", "As the Fermi level rises through the gap, the defect's charge goes from +1 to −1. (+1/−1) lies 1.23 eV above the valence-band top and 1.63 eV below the conduction-band bottom. It takes more than one electron at once (negative U), and there the charge 0 lies 0.80 eV higher.", "Counting from the valence-band top, the study from r²SCAN+rVV10's energies, in the same gap, has (+1/−1) at 1.17 eV.", "At a charge of +1, it has 1 Te at 1.75 Å and 1 Mg at 2.11 Å. At a charge of −1, it has 4 Mg at 2.12 to 2.15 Å.", "HSE06 often makes so wide a gap too narrow, by a few tenths of an eV or, in the widest, by over 2 eV, so levels may lie further from one edge or both than is given, and one just inside the true gap may be missed."]}, "run_times": {"this_property": ["Our DFT code, r²SCAN single point, 2 runs (8 atoms): 8 s (50 k-points) and 14 s (196 k-points) on 4 vCPUs (AMD EPYC).", "Our DFT code, r²SCAN single point with band energies, 2 runs (8 atoms, 50 k-points): 8 s (bands at 11 k-points) and 14 s (bands at 41 k-points) on 4 vCPUs (AMD EPYC).", "Our DFT code, HSE06 single point with band energies (8 atoms, 50 k-points, bands at 3 k-points): 52 s on 16 vCPUs (AMD EPYC).", "Our DFT code, r²SCAN single point with band energies (8 atoms, 147 k-points, bands at 4 k-points): 11 s on 4 vCPUs (AMD EPYC).", "Our DFT code, r²SCAN DFPT Γ-point phonons, permittivity and Born charges with their ground state (8 atoms, 100 k-points, further k-points of its own for the field's response): 35 s on 16 vCPUs (AMD EPYC).", "pydefect, finite-size charge corrections, 21 runs: 2 to 4 s each on 4 vCPUs, summing to 49 s.", "Its runs, timed or not, include those on the perfect crystal, and the semilocal search for the defect's structures."]}}